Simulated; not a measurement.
{"formula": "Sr2ScPt4Sn3", "space_group": "P-4m2", "property": "optical response and colour of a metal", "method": {"name": "r²SCAN", "program": "dft", "known_error": "In our tests on 21 metals, its reflectance near 633 nm missed the measured one by 4 percentage points in the median, but by 19 to 28 in copper, TiN and AuAl₂, and in an earlier test by 38 in VN."}, "notes": ["The spectrum is that of independent particles, without local fields or spin–orbit coupling. The free electrons' damping isn't calculated, but taken as 0.1 eV. The transitions between bands are smeared by 0.1 eV, and their lifetimes, which would smooth peaks and dips, are left out.", "A reflectance is a flat surface's at normal incidence, and the colour is that of its mirror reflection in daylight. They and ε are means over polarisations. The film is free-standing and has that mean ε, and the sunlight is AM1.5G. The sphere is far smaller than the wavelength, and a value for a range is a mean over photon energy. The dip is the lowest clear local minimum from 390 to 750 nm, and its place is only rough.", "The lowest plasmon is taken as the first energy at which ε₁ rises through zero with an ε₂ under 2, or under 5 if that zero is sharp. The strongest peak of energy loss can lie far higher. Over 8 eV ε₁ often grazes zero, so the plasmon can be many eV wide, and another zero could have counted. Its energy hasn't been tested against measurement."], "values": {"unscreened_plasma_energy_of_free_electrons_eV": 3.44, "least_unscreened_plasma_energy_over_polarisations_eV": 2.19, "polarisation_of_plasmon_and_onset": "across c", "lowest_plasmon_eV": 12.37, "interband_onset_eV": null, "reflectance_percent": {"450 nm": 42, "550 nm": 49, "633 nm": 45, "650 nm": 48}, "permittivity_at_633_nm": {"ε1": -3.2, "ε2": 8.6}, "dip_in_reflectance": {"wavelength_nm": 440, "reflectance_percent": 41}, "interband_ε2": {"0.5 eV": 68, "0.75 eV": 53, "1 eV": 35, "1.25 eV": 21, "1.5 eV": 18, "2 eV": 7.9, "3 eV": 11, "5 eV": 5.9}, "plasmonic_quality_−ε1/ε2_at_633_nm": 0.37, "colour_CIELAB": {"L*": 74, "a*": -4, "b*": 4, "C*": 6}, "sunlight_absorbed_by_an_opaque_piece_percent": 43, "daylight_through_a_10_nm_film_percent": 40, "width_of_hyperbolic_range_eV": 0.0, "absorption_of_a_small_sphere_in_water_um2_per_um3": {"400 to 700 nm": 22, "700 to 1350 nm": 8.2}, "mean_interband_ε2_from_800_to_2500_nm": 36}, "structure": {"cell": {"a": 4.577, "c": 11.021}, "sites": [["Sr", "2g", 0, 0.5, 0.262], ["Sc", "1a", 0, 0, 0], ["Pt", "1c", 0.5, 0.5, 0.5], ["Pt", "1d", 0, 0, 0.5], ["Pt", "2g", 0, 0.5, 0.8651], ["Sn", "1b", 0.5, 0.5, 0], ["Sn", "2g", 0, 0.5, 0.6253]], "relaxed_in": "r²SCAN", "starting_structure": "a calculated one from the Alexandria database"}, "ground_state": {"method": "r²SCAN", "program": "dft", "energy_above_hull_meV_per_atom": 46, "magnetic_order": "none"}, "notes_on_the_results": {"notes": ["The free electrons' plasma energy is 3.44 eV (3.9 across c and 2.2 along c). The plasmon is given for light polarised across c, where the crystal conducts best. That polarisation's ε₁ first rises through zero at 1.85 eV, but with an ε₂ of 8.0 that is too damped to count as a plasmon. The lowest zero that is sharp, or has little loss, is the plasmon at 12.37 eV. By axis, the lowest plasmons are: none under 8 eV (a zero at 1.85 eV is too damped) across c and 7.41 eV (a zero at 0.12 eV is too damped) along c.", "Up to 8 eV, the mean ε₂ of the transitions between bands has a local peak of 12 at 2.3 eV. For light polarised across c, the ε₂ of the transitions between bands is already over 1 at 0.3 eV, the lowest energy that is looked at, so no onset is given. A clear window, in which it stays under 1 just above the plasmon, is looked for only where the plasmon lies under 5 eV.", "At 633 nm, by axis, ε is 2.1 + 6.8i across c and −14 + 12i along c. Depending on the polarisation, it reflects 31% across c and 73% along c, a contrast of 42 points.", "Between 0.5 and 5 eV, a small sphere of it in water absorbs with its most prominent peak at 1.88 eV, where its cross-section for each volume is 17 μm² per μm³ and ε is 0.39 + 7.7i for the polarisation that absorbs most. By 5 eV that cross-section has risen further, to 64. The sphere's plasmon needs ε₁ near −3.5 and a small ε₂.", "From 1.86 eV to 3.03 eV, ε₁ is negative for one polarisation and positive for another, and that is the widest of several such stretches. But to count as hyperbolic it has to be larger in size than ε₂ in both, and no such range is 0.05 eV wide. Within that stretch it comes nearest at 2.08 eV, where ε is 6.3 + 8.1i across c and −10 + 9.4i along c."]}, "run_times": {"this_property": ["r²SCAN single point with independent-particle optics (10 atoms, 256 k-points, 128-point k-mesh for the optics, 176 bands, k·p interpolation between the k-points): 2.3 min on 4 vCPUs (AMD EPYC)."]}}